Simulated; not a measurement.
{"formula": "NaCrSe2", "space_group": "R-3m", "property": "magnetic ground state among collinear orders", "method": {"name": "r²SCAN", "program": "dft", "known_error": "On insulators without a U in our tests, it told rightly whether a magnet has a net moment or is an antiferromagnet in 124 of 135, missed measured ordered moments by 0.4 μB on average, and gave an order to 9 of 22 that really have none. Its competing phases and elements may have used one too. Put on one zero, their energies agreed within 0.13 meV per atom in nine of ten, but about one magnetic run in fifty ended in another state."}, "notes": ["The moments are spins alone, and a site's is that within a sphere whose radius is about 0.4 of its atom's shortest bond."], "caution": "Some of these results are doubtful; see the notes after them.", "structure": {"cell": {"a": 3.762, "c": 20.287}, "sites": [["Na", "3a", 0, 0, 0], ["Cr", "3b", 0, 0, 0.5], ["Se", "6c", 0, 0, 0.2342]], "relaxed_in": "r²SCAN", "starting_structure": "a measured one from the Crystallography Open Database"}, "values": {"magnetic_order": "ferromagnetic", "kind_of_order_is_decided_in_this_method": false, "net_moment_μB_per_formula_unit": 3.0, "magnetisation_T": 0.42, "site_moments_μB": {"Cr": 2.97, "Se": -0.1}, "list_of_orders": [{"order": "spins opposed in none of the Cr–Cr pairs at 3.76 Å, none at 6.52 Å and all at 7.10 Å", "energy_meV_per_magnetic_atom": -0.4}, {"order": "parallel spins", "energy_meV_per_magnetic_atom": 0}, {"order": "spins opposed in none of the Cr–Cr pairs at 3.76 Å, none at 6.52 Å and half at 7.10 Å", "energy_meV_per_magnetic_atom": 0.0}, {"order": "spins opposed in 1/3 of the Cr–Cr pairs at 3.76 Å, 2/3 at 6.52 Å and 1/6 at 7.10 Å", "energy_meV_per_magnetic_atom": 16.9}]}, "measured": ["The measured magnetic order is antiferromagnetic, in ferromagnetic layers stacked antiparallel along c, at 4.2 K, by neutron diffraction, on a powder (Engelsman et al., Journal of Solid State Chemistry, 1973).", "A real order can be non-collinear, or repeat over a longer distance than any of the few arrangements that are calculated.", "Measured: ordered moment 2.3 μB (for Cr, neutron diffraction).", "Measured: saturation moment per atom 0.75 μB (single crystal, in a saturating field, 2 K, SQUID magnetometry)."], "ground_state": {"method": "r²SCAN", "program": "dft", "energy_above_hull_meV_per_atom": 0}, "notes_on_the_results": {"notes": ["By their coarse meshes of k-points, the list's energies can be several meV off.", "The magnetic order is undecided, since the lowest states are too close to rank with confidence. One of them has opposed spins and no net moment, and the values are for another.", "This is the lowest state found from eight collinear starts. The list's distances and energies, per Cr, are from rougher runs with fewer k-points, on the structure relaxed from parallel spins. With the full k-points, and relaxed only where that promised a gain, the best other state lies 0.1 meV per Cr higher. The gap depends on the order: in r²SCAN and on the same k-points, another state, with opposed spins and no net moment, has a gap that is 0.25 eV wider. The list leaves out further states, from +39 up.", "Without a U, the gap in r²SCAN of a compound with moments on an open d shell can be several times too narrow."]}}